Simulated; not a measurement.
{"formula": "BaGa2O4", "space_group": "P6_322", "property": "Seebeck coefficient against doping and temperature", "of": {"carriers": "holes"}, "method": {"name": "Boltzmann equation at a constant relaxation time, on HSE06's bands with spin–orbit coupling, as our own script fitted them to its levels and r²SCAN's", "program": "The DFT code and BoltzTraP2 26.3.1", "known_error": "In our only tests with gaps over 1 eV in r²SCAN, on three oxides and TiCoSb, whose gaps reach 2.2 eV, it fell short of all 14 measured coefficients, typically by a third. Our checks add no k-points between the lines that a note describes, so a value can occasionally be off by several times what they show, above all where many bands cross near an edge, as in a supercell."}, "notes": ["Each mass is that of one parabolic band with as many holes and the same conductivity or Seebeck coefficient.", "The values without an axis are for grains of all orientations side by side.", "While one sign of carrier conducts, the coefficient depends on how the relaxation time changes with energy, and not on its length. The second set of values has scattering in proportion to the density of states, which in doped crystals missed measurements by more, nearly always falling short, and sometimes had the wrong sign.", "The highest power factor is sought among the dopings of 10¹⁷ to 10²¹ per cm³ that give the coefficient the carriers' own sign, and leave the Fermi level within 0.5 eV of the gap.", "Doping only moves the Fermi level in the static crystal's bands, which is crude at 10²¹ per cm³. Phonon drag and polarons are left out, and whether the crystal can be so doped or so heated isn't calculated.", "The remaining notes are on the crystal's structure and ground state.", "The gap in r²SCAN is typically 20 to 30% too narrow, by our tests."], "caution": "Some of these results are doubtful; see the notes after them.", "structure": {"cell": {"a": 5.311, "c": 9.127}, "sites": [["Ba", "2b", 0, 0, 0.25], ["Ga", "4f", "1/3", "2/3", 0.0502], ["O", "2c", "1/3", "2/3", 0.25], ["O", "6g", 0.3314, 0, 0]], "relaxed_in": "r²SCAN", "starting_structure": "a calculated one from the Open Quantum Materials Database"}, "values": {"net_doping_per_cm3": [1e+18, 1e+19, 1e+20, 1e+21], "seebeck_coefficient_microvolt_per_K": {"300 K": [818, 620, 424, 235], "600 K": [887, 689, 490, 293], "900 K": [921, 723, 524, 326]}, "seebeck_coefficient_with_scattering_by_density_of_states_microvolt_per_K": {"300 K": [655, 457, 262, 96], "600 K": [808, 610, 413, 226], "900 K": [882, 683, 485, 293]}, "seebeck_coefficient_by_axis_microvolt_per_K": {"a": {"300 K": [822, 624, 427, 240], "600 K": [908, 709, 511, 314], "900 K": [946, 748, 549, 351]}, "c": {"300 K": [null, null, null, null], "600 K": [null, null, null, null], "900 K": [null, null, null, null]}}, "conductivity_over_relaxation_time_1e18_per_ohm_m_s": {"300 K": [0.0048, 0.048, 0.47, null], "600 K": [null, null, null, null], "900 K": [null, null, null, null]}, "conductivity_over_relaxation_time_by_axis_1e18_per_ohm_m_s": {"a": {"300 K": [0.0021, 0.021, 0.21, 1.9], "600 K": [0.0016, 0.016, 0.16, 1.5], "900 K": [0.0015, 0.015, 0.15, 1.5]}, "c": {"300 K": [null, null, null, null], "600 K": [null, null, null, null], "900 K": [null, null, null, null]}}, "fermi_level_below_the_valence_band_top_eV": {"300 K": [-0.17, -0.11, -0.05, 0.02], "600 K": [-0.41, -0.29, -0.17, -0.05], "900 K": [-0.67, -0.49, -0.31, -0.13]}, "conductivity_mass_in_electron_masses": {"300 K": [5.9, 5.9, 6.0, null], "600 K": [null, null, null, null], "900 K": [null, null, null, null]}, "seebeck_mass_in_electron_masses": {"300 K": [12, 12, 13, 13], "600 K": [11, 11, 11, 10], "900 K": [9.1, 9.1, 9.1, 9.0]}, "highest_power_factor_over_relaxation_time_1e10_W_per_m_K2_s": {"300 K": null, "600 K": null, "900 K": null}, "doping_at_that_power_factor_per_cm3": {"300 K": null, "600 K": null, "900 K": null}, "seebeck_coefficient_at_that_power_factor_microvolt_per_K": {"300 K": null, "600 K": null, "900 K": null}, "gap_of_these_bands_eV": 4.79}, "ground_state": {"method": "r²SCAN", "program": "dft", "energy_above_hull_meV_per_atom": 29, "magnetic_order": "none"}, "notes_on_the_results": {"notes": ["The holes are so heavy that they may hop rather than move in bands, which the calculation assumes.", "The bands are r²SCAN's, corrected by a fit to HSE06's own levels at 38 k-points. Near the edges the fit misses a point that is left out of it by about 4 meV, on average.", "The bands have a gap of 4.79 eV, against a gap of 3.71 eV in r²SCAN with spin–orbit coupling.", "Within 0.3 eV of their top, the valence bands have maxima at Γ (one valley), at M (3 valleys, in one spin–orbit branch, 0.04 eV lower), at M (one valley, in one spin–orbit branch, 0.04 eV lower), at Γ (one valley, 0.05 eV lower) and further off at other points. Valleys with a barrier of under 15 meV between them count as one. Where the coupling parts the spins, a valley that is named for a point may lie beside it. Where two bands cross, the interpolation can make the crossing look like a valley.", "The sums count the calculated bands' states within 1.2 eV of the band edges, with BoltzTraP2's limit on the Fermi function's argument (fd._FD_XMAX) set to 60. For the second set, our script finds the mean squared velocity at each energy in bins of 0.005 meV, on up to eight randomly shifted k-meshes.", "BoltzTraP2 interpolated the bands from 198 k-points that symmetry leaves distinct, and misses further points near the edges by about 2 meV. The crystal's lattice planes lie up to 9.1 Å apart, so each k-point near a band edge was put on a line of 16 across the zone, at right angles to those planes. As a check, the sums were repeated with lines of half as many, and with a Fourier series that is smoother from one line to the next, each time with other random shifts. That changes the given tables of Seebeck coefficients and conductivities by 5% or less, with a coefficient's size taken as at least 86 μV/K and at most 500. Any that it changes by over 5%, or doesn't give, is null, as is an axis's coefficient wherever its conductivity is. So is any mass or power factor that rests on one, or itself changes by over 10%, or whose best doping isn't settled.", "The remaining notes are on the crystal's structure and ground state.", "The crystal lies 29 meV per atom above another structure of this formula, one built by analogy with a form of BaFe₂O₄, in space group Cmc2_1."]}, "run_times": {"this_property": ["r²SCAN+SOC single point with band energies, 5 runs (14 atoms, 75 k-points): from 7 s (bands at 8 k-points) to 26 s (bands at 75 k-points) on 16 vCPUs (AMD EPYC), summing to 65 s.", "Gaussian-process model of a hybrid's correction to the bands, 3 runs: 1 to 2 s each on 4 vCPUs (Intel Xeon), summing to 5 s.", "HSE06+SOC single point with band energies, 3 runs (14 atoms, 32 k-points, light settings): from 3.4 min (bands at 9 k-points) to 7.4 min (bands at 12 k-points) on 16 vCPUs, summing to 16 min.", "r²SCAN+SOC single point with band energies (14 atoms, 75 k-points, bands at 123 k-points): 2.4 min on 16 vCPUs (Intel Xeon).", "BoltzTraP2, band interpolation and Boltzmann transport, 3 runs (14 atoms, 26 bands): from 54 s (198 irreducible k-points) to 59 s (134 irreducible k-points) on 4 vCPUs (AMD EPYC), summing to 2.8 min.", "BoltzTraP2, band interpolation and search for valleys (14 atoms, 26 bands, 81 irreducible k-points): 5 s on 4 vCPUs (AMD EPYC).", "Together these used 5.3 vCPU-hours."]}}